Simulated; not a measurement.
{"formula": "AuTiF6", "space_group": "P-1", "property": "electronic permittivity and Born charges", "method": {"name": "HSE06 perturbation theory, with the ions held, on the structure from r²SCAN+U+rVV10 (U = 1.4 eV on Ti), in its magnetic order", "program": "dft", "known_error": "In our tests of HSE06 on 15 magnetic insulators, beside four in which it gave no value or didn't finish, the electronic permittivity was typically 6% from the measured one, and no crystal's mean error was much over 10%, except in two compounds of Eu, whose values were 20 and 51% too high, but no tested crystal was made of layers or chains or had a moment on a 4d or 5d metal."}, "notes": ["The indices and the reflectance, at normal incidence, hold well below the gap and above the vibrations, and the polarisability is by Clausius and Mossotti's relation. A single permittivity is a mean over directions, and the single index and the reflectance follow from the mean electronic permittivity. The principal indices are listed lowest first, and the birefringence is their spread.", "Tensors have x along a and y in the plane of a and b, and a Born tensor is that of the atom at its site's listed position, with a row for each direction of the field. An element's sites are numbered in the structure's order.", "The structure's stability wasn't tested in HSE06.", "The values leave out spin–orbit coupling.", "The remaining notes are on the crystal's structure and ground state.", "With spin–orbit coupling a gap in r²SCAN+U+rVV10 is usually too narrow, so it needn't be nearer the real one than the gap without.", "r²SCAN+U+rVV10 can choose the wrong magnetic order, or give one to a crystal that really has none."], "caution": "Some of these results are doubtful; see the notes after them.", "values": {"electronic_permittivity": 2.86, "refractive_index": 1.69, "principal_refractive_indices": [1.587, 1.728, 1.75], "birefringence": 0.162, "reflectance_below_the_gap": 0.066, "electronic_polarisability_Å3_per_formula_unit": 9.9, "electronic_permittivity_tensor": [[2.95, 0.12, -0.04], [0.12, 2.59, 0.13], [-0.04, 0.13, 3.02]], "born_charges_e": [{"site": "Au", "mean": 2.53, "tensor": [[2.76, 0.59, -0.13], [0.04, 1.96, 0.38], [-0.18, 0.37, 2.88]]}, {"site": "Ti", "mean": 5.12, "tensor": [[5.28, -0.73, -0.1], [0.79, 4.61, 0.14], [0.08, 0.22, 5.47]]}, {"site": "F1", "mean": -1.31, "tensor": [[-1.72, -0.24, -1.05], [-0.44, -0.71, -0.43], [-1.07, -0.32, -1.49]]}, {"site": "F2", "mean": -1.27, "tensor": [[-1.36, 0.57, 0.86], [0.39, -1.0, -0.53], [0.83, -0.65, -1.46]]}, {"site": "F3", "mean": -1.25, "tensor": [[-0.94, -0.25, 0.3], [-0.37, -1.57, 0.7], [0.29, 0.68, -1.23]]}]}, "structure": {"cell": {"a": 4.999, "b": 5.008, "c": 5.47, "alpha": 66.73, "beta": 87.76, "gamma": 61.4}, "sites": [["Au", "1a", 0, 0, 0], ["Ti", "1f", 0.5, 0, 0.5], ["F", "2i", 0.1393, 0.1459, 0.2626], ["F", "2i", 0.2425, 0.1888, 0.7228], ["F", "2i", 0.4847, 0.3965, 0.2959]], "relaxed_in": "r²SCAN+U+rVV10 (U = 1.4 eV on Ti)", "starting_structure": "a calculated one from the Alexandria database"}, "ground_state": {"method": "r²SCAN+U+rVV10", "program": "dft", "energy_above_hull_meV_per_atom": 49, "magnetic_order": "antiferromagnetic"}, "notes_on_the_results": {"notes": ["Light that passes straight through the layers has indices of 1.715 and 1.745, which differ by 0.030.", "Where the gap without exact exchange is narrow or closed, as it is here, HSE06's electronic permittivity can be far off.", "The remaining notes are on the crystal's structure and ground state.", "The crystal has moments on Au, which has no U, and in our tests on such compounds the gap in r²SCAN+U+rVV10 was typically a third of HSE06's."]}, "run_times": {"this_property": ["HSE06 single point (16 atoms, 24 k-points, spin-polarised): 20 s on 16 vCPUs (AMD EPYC).", "HSE06 DFPT permittivity and Born charges with their ground state (16 atoms, 24 k-points, further k-points of its own for the field's response, spin-polarised): 3.0 min on 32 vCPUs (AMD EPYC).", "Together these used 1.7 vCPU-hours."]}}